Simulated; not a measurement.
{"formula": "Bi2MnSe4", "space_group": "C2/m", "property": "electric field gradients and quadrupole couplings", "method": {"name": "r²SCAN+rVV10", "program": "dft", "known_error": "In our tests on 74 crystals, none a known magnet or with a U, 83 quadrupole couplings lay typically 10% from the measured ones, but small ones can be far off, and in four salts with nearly degenerate d orbitals Fe's Mössbauer splittings were mostly 1.6 to 3 times too large."}, "notes": ["The gradients are for atoms at rest. Vzz is the tensor's principal value of largest size. A coupling is the size of eQVzz/h, for the isotope's tabulated quadrupole moment Q (Stone, IAEA, INDC(NDS)-0833, 2021, and for Bi arXiv:2503.19488). A site's number counts its element's sites in the structure's order. The gradients are calculated with harder PAW data than usual, which can change the gradients at elements other than Bi by about a tenth.", "Spin–orbit coupling is left out, which can move the gradients at and beside Bi. In our tests it moved some heavy elements' by next to nothing, and Bi's in Bi₂Se₃ by over half.", "The gradients are those of the magnetic state, whose order, uneven filling of the orbitals or slight distortion can give a site a gradient or an asymmetry that the structure's symmetry forbids. Where it makes a site's atoms differ, the largest is given. An NQR line leaves out the hyperfine field of that order, which would split it.", "The remaining notes are on the crystal's structure and ground state.", "Without spin–orbit coupling, the gap in r²SCAN+rVV10 of a compound of Pb, Bi or Po can be far wider than the real one, as it is in PbTe and Bi₂Te₃.", "With spin–orbit coupling a gap in r²SCAN+rVV10 is usually too narrow, so it needn't be nearer the real one than the gap without.", "r²SCAN+rVV10 can choose the wrong magnetic order, or give one to a crystal that really has none."], "caution": "The crystal's structure or ground state is in some doubt; see the notes after the results.", "structure": {"cell": {"a": 13.222, "b": 4.057, "c": 15.273, "beta": 115.55}, "sites": [["Bi", "4i", 0.2201, 0, 0.3714], ["Bi", "4i", 0.3518, 0, 0.1397], ["Mn", "2a", 0, 0, 0], ["Mn", "2c", 0, 0, 0.5], ["Se", "4i", 0.0143, 0, 0.1747], ["Se", "4i", 0.1663, 0, 0.6797], ["Se", "4i", 0.3425, 0, 0.9561], ["Se", "4i", 0.4015, 0, 0.557]], "relaxed_in": "r²SCAN+rVV10", "starting_structure": "a calculated one from the Materials Project"}, "values": {"sites": {"Bi1": {"Vzz_1e21_V_per_m2": 4.09, "asymmetry": 0.33, "Vzz_axis": "at 32° to its shortest bond (to Se)", "isotope": "209Bi", "quadrupole_coupling_size_MHz": 41.7, "highest_NQR_line_MHz": 6.89}, "Bi2": {"Vzz_1e21_V_per_m2": -22.1, "asymmetry": 0.1, "Vzz_axis": "at 19° to its shortest bond (to Se)", "isotope": "209Bi", "quadrupole_coupling_size_MHz": 226, "highest_NQR_line_MHz": 37.6}, "Mn1": {"Vzz_1e21_V_per_m2": -4.19, "asymmetry": 0.12, "isotope": "55Mn", "quadrupole_coupling_size_MHz": 33.5, "highest_NQR_line_MHz": 10.0}, "Mn2": {"Vzz_1e21_V_per_m2": -2.64, "asymmetry": 0.26, "isotope": "55Mn", "quadrupole_coupling_size_MHz": 21.0, "highest_NQR_line_MHz": 6.23}, "Se1": {"Vzz_1e21_V_per_m2": -13.1, "asymmetry": 0.19}, "Se2": {"Vzz_1e21_V_per_m2": -14.6, "asymmetry": 0.09}, "Se3": {"Vzz_1e21_V_per_m2": 13.7, "asymmetry": 0.25}, "Se4": {"Vzz_1e21_V_per_m2": 5.75, "asymmetry": 0.63}}}, "ground_state": {"method": "r²SCAN+rVV10", "program": "dft", "energy_above_hull_meV_per_atom": 1, "magnetic_order": "antiferromagnetic"}, "notes_on_the_results": {"notes": ["By Löwdin's projections, Bi1's p orbital along the axis of Vzz holds 0.76 electrons, and the two across it 0.78 each on average; Bi2's p orbital along the axis of Vzz holds 0.82 electrons, and the two across it 0.75 each on average. These counts move charge from anions to cations, so they compare only between sites with like neighbours, and to about 0.03 electron. In our tests an imbalance of under 0.2 electron followed the gradient poorly.", "The remaining notes are on the crystal's structure and ground state.", "The ground state's band edges weren't searched for again with spin–orbit coupling, so its gap with that may be too wide."]}, "run_times": {"this_property": ["r²SCAN+rVV10 single point with electric field gradients (28 atoms, 72 k-points, spin-polarised, 800 eV cutoff): 25 min on 16 vCPUs (AMD EPYC).", "r²SCAN+rVV10 single point (28 atoms, 72 k-points, spin-polarised): 3.2 min on 16 vCPUs (AMD EPYC).", "Together these used 7.6 vCPU-hours."]}}